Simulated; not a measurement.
{"formula": "Zn2(SeO4)(TeO3)", "space_group": "P2_1", "property": "band gap", "method": {"name": "HSE06, without phonons or spin–orbit coupling, but for the values that name the coupling", "program": "dft"}, "notes": ["The change that spin–orbit coupling makes to the gap is from HSE06 made self-consistent with it.", "Coordinates of k are in the reciprocal axes of the conventional cell."], "values": {"band_gap_eV": 5.27, "gap_type": "indirect", "valence_top_at": "zone-boundary point k = (0, 0, 0.5)", "conduction_bottom_at": "Γ", "least_direct_gap_eV": 5.4, "least_direct_gap_at": "zone-boundary point k = (0.5, 0, 0)", "band_gap_with_spin_orbit_eV": 5.26, "least_direct_gap_with_spin_orbit_eV": 5.38}, "structure": {"cell": {"a": 5.189, "b": 8.184, "c": 7.206, "beta": 101.9}, "sites": [["Zn", "2a", 0.0084, 0, 0.2441], ["Zn", "2a", 0.4587, 0.1928, 0.0202], ["Te", "2a", 0.0083, 0.9157, 0.8284], ["Se", "2a", 0.4568, 0.2977, 0.5766], ["O", "2a", 0.1806, 0.7109, 0.8498], ["O", "2a", 0.2142, 0.3762, 1.0005], ["O", "2a", 0.2378, 0.8493, 0.4312], ["O", "2a", 0.2478, 1.0015, 0.0438], ["O", "2a", 0.2902, 0.4601, 0.616], ["O", "2a", 0.31, 0.2241, 0.3665], ["O", "2a", 0.4605, 0.1536, 0.7381]], "relaxed_in": "r²SCAN", "starting_structure": "a calculated one from the Open Quantum Materials Database"}, "ground_state": {"method": "r²SCAN", "program": "dft", "energy_above_hull_meV_per_atom": 38, "band_gap_eV": 4.06, "band_gap_with_spin_orbit_eV": 4.05, "magnetic_order": "none"}, "notes_on_the_results": {"on_the_method": {"known_error": "In our tests on crystals other than halides to which it gave 4 to 6 eV, HSE06 missed 14 measured band gaps by 0.4 eV on average, nearly always too narrow, and 28 edges of absorption by as much, either way."}}, "run_times": {"this_property": ["HSE06 single point with band energies, 2 runs (22 atoms): 31 s (12 k-points, bands at 2 k-points) and 60 s (20 k-points, bands at 8 k-points) on 16 vCPUs (AMD EPYC).", "HSE06+SOC single point with band energies (22 atoms, 12 k-points, bands at 2 k-points): 2.5 min on 32 vCPUs (AMD EPYC).", "Together these used 1.7 vCPU-hours."]}}